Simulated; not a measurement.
{"formula": "GdMnTeO6", "space_group": "C2/c", "property": "Bader charges", "method": {"name": "r²SCAN+U (U = 1.7 eV on Mn), with Bader's analysis of the density", "program": "our DFT code", "known_error": "In our tests on over 100 crystals, our DFT code's and VASP's mean charges of an element differed by 0.01 e in the median, and by about 0.3 e at most, in perchlorates, where our DFT code's match a calculation with all the electrons."}, "notes": ["Sites are numbered by element in the order of the structure's list, and are given only where an element's atoms differ by 0.05 e or more.", "A Bader charge is not an oxidation state: in a salt it's usually smaller, and in an alloy it also counts how the atoms share the space.", "Our own script averages the atoms' charges, and gives any maximum of the density on a bond between two like atoms of a non-metal or metalloid to those atoms.", "The values leave out spin–orbit coupling.", "The remaining notes are on the crystal's structure and ground state.", "In our tests on oxides, the gap in r²SCAN with a U missed measured ones by 0.5 eV on average, and was about as often too wide as too narrow.", "r²SCAN+U can choose the wrong magnetic order, or give one to a crystal that really has none.", "With a U, an order of the d orbitals can distort a crystal far more than it really does."], "caution": "The crystal's structure or ground state is in some doubt; see the notes after the results.", "values": {"mean_charges_e": {"Gd": 2.3, "Mn": 1.85, "Te": 3.44, "O": -1.27}, "charges_of_unlike_sites_e": {"O1": -1.24, "O2": -1.29, "O3": -1.26}, "mean_basin_volumes_Å3": {"Gd": 15.1, "Mn": 7.9, "Te": 8.4, "O": 13.9}}, "structure": {"cell": {"a": 5.3, "b": 8.764, "c": 9.883, "beta": 91.49}, "sites": [["Gd", "4a", 0, 0, 0], ["Mn", "4e", 0, 0.3291, 0.25], ["Te", "4e", 0, 0.6659, 0.25], ["O", "8f", 0.1331, 0.4972, 0.3578], ["O", "8f", 0.1583, 0.1904, 0.8665], ["O", "8f", 0.1903, 0.1745, 0.3525]], "relaxed_in": "r²SCAN+U (U = 1.7 eV on Mn)", "starting_structure": "a calculated one from the Open Quantum Materials Database"}, "ground_state": {"method": "r²SCAN+U", "program": "our DFT code", "energy_above_hull_meV_per_atom": 0, "magnetic_order": "ferromagnetic", "kind_of_order_is_decided_in_this_method": false}, "notes_on_the_results": {"notes": ["The remaining notes are on the crystal's structure and ground state.", "The crystal's relaxation began in space group P-31c with 18 atoms in the primitive cell, and didn't keep that symmetry.", "The magnetic order is undecided, since the lowest states are too close to rank with confidence.", "The gap depends on the order: in r²SCAN+U and on the same k-points, another state, with opposed spins and no net moment, has a gap that is 0.16 eV wider."]}, "run_times": {"this_property": ["Our DFT code, r²SCAN+U single point with Bader charges (18 atoms, 180 k-points, spin-polarised): 56 s on 16 vCPUs (Intel Xeon)."]}}